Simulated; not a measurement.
{"material": "HfO2, as a (111) film at +3% biaxial strain", "series": ["Fluorite oxides, in a cell of 32 formula units, as a (111) film at +3% strain: the host changes", "HfO2, in a cell of 32 formula units, as a film at +3% strain: the film's plane changes", "HfO2, in a cell of 32 formula units, as a (111) film: the strain changes"], "method": "Plane-wave PAW DFT in our DFT code, with static nuclei, in a neutral periodic cell of 32 formula units, Hf32O64. Structures were searched with the learned potential PET-MAD, which also proposed the steps, and relaxed on r²SCAN+rVV10's forces at the k-point (¼, ¼, ¼). Values in r²SCAN, PBEsol and LDA are each relaxed again in that functional, on its own lattice, and HSE06's are single points on the r²SCAN+rVV10 structures. Energies, gaps and charges are taken on four k-points that include Γ, after a search for lower electronic states, which also tries spin in the main method, and in the others if the gap is narrow. A gap is between the last filled and the first empty level there, a defect's included. The smooth cutoff is centred at 570 eV, or 510 eV in HSE06. The film is a bulk cell with no surfaces, whose plane is held at this strain from the same composition's stress-free polar phase (positive is tensile). It can stretch and shear out of that plane. The polar phase's long axis is a, its polar and spacer layers alternate along b, and its polar axis is c. Space groups are those of the pure oxides. The starting state was tested for a plateau by relaxing its atoms further, towards 0.001 eV/Å, and then its cell if they moved, and any fall of over 0.5 meV per formula unit was kept. The reversed states and any minimum on a route weren't tested so. Coordinations are Hoppe's effective ones, with their weighted bond lengths. Uniform reversal is a climbing elastic band on which the rows of anions along c are held in step, as is the ions' net shift along a and b. The atoms are otherwise free. A barrier is its top over the starting state. That top wasn't tested for a second unstable direction, so a lower way may lie beside it. The polarisation is half the charge that a reversal moves along c, by Berry phases. Those phases, and the images' and the reversed state's energies, are at (¼, ¼, ¼). The steepest slope is the field along c at which the band's own path would run downhill throughout. Nothing is relaxed in a field, so it only estimates the intrinsic coercive field. Real films switch by nuclei and moving walls, at lower fields. The free path holds no atoms, and its barrier depends on the cell's size. It was searched with PET-MAD, on which its way between the saddles rests. The other methods have only the saddle that is highest in the main one.", "known_errors": ["The checks against measurements give mean differences, for r²SCAN+rVV10 unless another method is named. Our marks were set beforehand. A value's is in brackets, and changes between compositions or stresses have to be within 50% of their size, with 80% going the right way.", "The polarisation by the tetragonal route, against spontaneous ones inferred from Y-doped HfO2 films: 12% off on 3 values (mark 20%). This met our marks.", "That polarisation, against √3 times the remanent one of (111) HfO2 films with Ce, Y or Zr: 2.1 times as large on 5 values (mark 20%); the changes are 46% off; 2 of 2 go the right way. This missed our marks. A remanent value counts only the part of a film that is polar and switches.", "The steepest slope of a uniform reversal's energy against its polarisation, on the route where it's least, against the coercive fields along c of (111) HfO2 films with Ce, Y or Zr: 7.7 times as large on 5 values (mark 50%). This missed our marks. Films switch by nuclei and moving walls.", "Barriers have no measured values. Other dopants weren't checked, nor the effects of vacancies or strain.", "VASP's r²SCAN+rVV10 differs by 4% on 22 barriers (of 74 meV per formula unit on average).", "In undoped crystals, on 24 barriers (of 106 meV per formula unit on average), the differences from the RPA are 5% for r²SCAN+rVV10, 7% for r²SCAN, 5% for PBEsol, 9% for LDA and 12% for HSE06.", "The free path is searched twice, the second time harder, and the lower sound one is kept. ", "Our DFT code warns that the Berry phases' mesh is coarse, but 2×2×4 k-points changed 15 polarisations by 0.3% at most.", "Another quasi-random arrangement of the dopants changed 48 uniform barriers by 11% on average, and 37 meV per formula unit at most."], "starting_state": {"r²SCAN+rVV10": {"a_b_c_A": [5.307, 5.083, 5.091], "angles_deg": [92.2, 92.0, 91.9], "volume_per_cation_site_A3": 34.27, "by_element": {"Hf": {"coordination": 6.6, "bond_A": 2.142, "bader_charge_e": 2.74}, "O": {"coordination": 3.3, "bond_A": 2.143, "bader_charge_e": -1.37}}, "mean_anion_shifts_from_fluorite_A": {"tetragonal_along_a": 0.37, "polar_along_c": 0.247, "antipolar_along_c": 0.257}, "mean_stress_in_the_plane_GPa": 9.4}, "gap_eV": {"r²SCAN+rVV10": 4.92, "HSE06": 6.09}}, "uniform_reversal": {"by the tetragonal structure": {"motion": "The threefold oxygens go back through their fluorite sites, and the same layers end polar.", "barrier_meV_per_formula_unit": {"r²SCAN+rVV10": 52.9, "r²SCAN": 52.6, "PBEsol": 48.2, "LDA": 48.0, "HSE06": 55.4}, "polarisation_uC_per_cm2": {"r²SCAN+rVV10": 44.3, "r²SCAN": 41.3, "PBEsol": 45.0, "LDA": 48.3}, "steepest_slope_as_a_field_there_and_back_MV_per_cm": {"r²SCAN+rVV10": [9.9, 9.9], "r²SCAN": [12.5, 13.2], "PBEsol": [9.1, 9.1], "LDA": [10.1, 10.3]}, "reversed_state's_energy_meV_per_formula_unit": {"r²SCAN+rVV10": 0.0, "r²SCAN": 0.0, "PBEsol": 0.0, "LDA": 0.0}, "r²SCAN+rVV10": {"tetragonal_minimum": "none, so the band may pass by other structures", "polarisation_normal_to_the_film_uC_per_cm2": 25.0, "anions'_mean_travel_against_the_cations_A": 0.494, "effective_charge_of_an_anion_over_that_travel_e": -1.92, "images": {"charge_switched_uC_per_cm2": [0.0, 7.0, 14.6, 23.1, 32.2, 40.0, 44.3, 48.7, 55.5, 65.2, 73.9, 88.6], "energy_meV_per_formula_unit": [0.0, 6.8, 22.1, 37.7, 47.6, 51.7, 52.6, 51.7, 47.3, 37.9, 22.4, 6.9, 0.0], "largest_force_left_eV_per_A": 0.04}}, "top": {"r²SCAN+rVV10": {"a_b_c_A": [5.234, 5.096, 5.095], "angles_deg": [92.0, 92.9, 92.6], "volume_per_cation_site_A3": 33.87, "by_element": {"Hf": {"coordination": 6.1, "bond_A": 2.128, "bader_charge_e": 2.74}, "O": {"coordination": 3.1, "bond_A": 2.127, "bader_charge_e": -1.37}}, "mean_anion_shifts_from_fluorite_A": {"tetragonal_along_a": 0.307, "polar_along_c": 0.0, "antipolar_along_c": 0.0}, "mean_stress_in_the_plane_GPa": 5.8}, "gap_eV": {"r²SCAN+rVV10": 5.24, "HSE06": 6.39}}}, "with the layers changing roles": {"motion": "The spacer layers turn polar as the polar ones turn into spacers. Halfway is the Pbcn structure, or the tetragonal one where the antipolar shift vanishes.", "barrier_meV_per_formula_unit": {"r²SCAN+rVV10": 44.8, "PBEsol": 45.3, "HSE06": 18.2}, "HSE06_along_the_band": {"about": "The r²SCAN+rVV10 top is image 4, where the start is 0. HSE06 was run on each inner image whose r²SCAN+rVV10 energy over the start is positive and exceeds 80% of HSE06's at that top, and its highest counts as its top. Its own path wasn't relaxed.", "energy_by_image_meV_per_formula_unit": {"2": 12.6, "3": 18.2, "4": 14.9, "5": -6.5, "6": -22.2, "7": -6.9, "8": 14.7, "9": 18.2, "10": 12.7}}, "polarisation_uC_per_cm2": {"r²SCAN+rVV10": 44.3, "r²SCAN": 41.3, "PBEsol": 45.0, "LDA": 48.5}, "steepest_slope_as_a_field_there_and_back_MV_per_cm": {"r²SCAN+rVV10": [11.1, 11.1], "r²SCAN": [12.7, 13.0], "PBEsol": [11.6, 11.1], "LDA": [16.8, 16.8]}, "reversed_state's_energy_meV_per_formula_unit": {"r²SCAN+rVV10": 0.0, "r²SCAN": 0.0, "PBEsol": 0.0, "LDA": 0.0}, "antipolar_shift_near_halfway_A": {"r²SCAN+rVV10": 0.37, "r²SCAN": 0.38, "PBEsol": 0.37, "LDA": 0.35}, "r²SCAN+rVV10": {"polarisation_normal_to_the_film_uC_per_cm2": 25.0, "anions'_mean_travel_against_the_cations_A": 0.494, "effective_charge_of_an_anion_over_that_travel_e": -1.92, "images": {"charge_switched_uC_per_cm2": [0.0, 7.8, 15.8, 28.5, 37.9, 44.1, 50.7, 59.9, 65.4, 72.7, 80.7, 88.6], "energy_meV_per_formula_unit": [0.0, 8.5, 26.8, 41.1, 44.8, 35.6, 27.5, 35.4, 44.8, 41.0, 27.0, 8.6, 0.0], "largest_force_left_eV_per_A": 0.03}}, "top": {"r²SCAN+rVV10": {"a_b_c_A": [5.463, 5.048, 5.144], "angles_deg": [92.0, 89.7, 90.4], "volume_per_cation_site_A3": 35.44, "by_element": {"Hf": {"coordination": 5.8, "bond_A": 2.094, "bader_charge_e": 2.74}, "O": {"coordination": 2.9, "bond_A": 2.094, "bader_charge_e": -1.37}}, "mean_anion_shifts_from_fluorite_A": {"tetragonal_along_a": 0.469, "polar_along_c": 0.097, "antipolar_along_c": 0.3}, "mean_stress_in_the_plane_GPa": 4.1}, "gap_eV": {"r²SCAN+rVV10": 5.55, "HSE06": 6.75}}}, "across the cation planes": {"motion": "The threefold oxygens go on through a plane of cations, by the Pbcm structure. That moves charge the opposite way to the other two routes.", "barrier_meV_per_formula_unit": {"r²SCAN+rVV10": 193.7, "r²SCAN": 208.2, "PBEsol": 194.0, "LDA": 193.9, "HSE06": 224.2}, "polarisation_uC_per_cm2": {"r²SCAN+rVV10": 74.7, "r²SCAN": 77.0, "PBEsol": 74.2, "LDA": 72.8}, "steepest_slope_as_a_field_there_and_back_MV_per_cm": {"r²SCAN+rVV10": [17.9, 17.9], "r²SCAN": [18.5, 18.6], "PBEsol": [18.2, 18.1], "LDA": [19.2, 19.2]}, "reversed_state's_energy_meV_per_formula_unit": {"r²SCAN+rVV10": 0.0, "r²SCAN": 0.0, "PBEsol": 0.0, "LDA": 0.0}, "r²SCAN+rVV10": {"polarisation_normal_to_the_film_uC_per_cm2": 42.1, "anions'_mean_travel_against_the_cations_A": 0.779, "effective_charge_of_an_anion_over_that_travel_e": -2.05, "images": {"charge_switched_uC_per_cm2": [0.0, 9.2, 21.5, 37.3, 55.4, 74.7, 94.1, 112.2, 128.0, 140.3, 149.5], "energy_meV_per_formula_unit": [0.0, 11.6, 50.6, 111.4, 169.0, 192.9, 168.7, 110.8, 50.1, 11.4, 0.0], "largest_force_left_eV_per_A": 0.05}}, "top": {"r²SCAN+rVV10": {"a_b_c_A": [5.344, 5.024, 5.026], "angles_deg": [93.6, 92.3, 92.1], "volume_per_cation_site_A3": 33.61, "by_element": {"Hf": {"coordination": 6.0, "bond_A": 2.127, "bader_charge_e": 2.72}, "O": {"coordination": 3.0, "bond_A": 2.115, "bader_charge_e": -1.36}}, "mean_anion_shifts_from_fluorite_A": {"tetragonal_along_a": 0.352, "polar_along_c": 0.628, "antipolar_along_c": 0.628}, "mean_stress_in_the_plane_GPa": 11.1}, "gap_eV": {"r²SCAN+rVV10": 4.74, "HSE06": 5.72}}}}, "easiest_uniform_route": {"r²SCAN+rVV10": "with the layers changing roles", "PBEsol": "with the layers changing roles", "LDA": "by the tetragonal structure", "HSE06": "with the layers changing roles"}, "lowest_free_path_found": {"search": "PET-MAD relaxed 14 paths, towards 3 reversed states. The one that was kept, by its r²SCAN+rVV10 top, began as the route across the cation planes, taken by single rows of oxygen. It has 8 high summits in PET-MAD, of which r²SCAN+rVV10 refined 2.", "barrier_meV_per_formula_unit": {"r²SCAN+rVV10": 28.2, "PBEsol": 26.5, "LDA": 26.5}, "PET-MAD": {"deepest_well_on_the_way_under_both_polar_states_meV_per_formula_unit": 5}, "r²SCAN+rVV10": {"barrier_eV_per_cell": 0.9, "barrier_over_the_lowest_uniform_one": 0.63, "rows_of_oxygen_at_the_top": {"under a fifth of the way": 0, "on their way": 1, "over four fifths of the way": 7}}, "top": {"r²SCAN+rVV10": {"a_b_c_A": [5.315, 5.061, 5.084], "angles_deg": [92.5, 92.0, 92.0], "volume_per_cation_site_A3": 34.11, "by_element": {"Hf": {"coordination": 6.6, "bond_A": 2.141, "bader_charge_e": 2.73}, "O": {"coordination": 3.3, "bond_A": 2.14, "bader_charge_e": -1.37}}, "mean_anion_shifts_from_fluorite_A": {"tetragonal_along_a": 0.259, "polar_along_c": 0.946, "antipolar_along_c": 0.94}, "mean_stress_in_the_plane_GPa": 8.9}, "gap_eV": {"r²SCAN+rVV10": 4.89, "HSE06": 6.05}}}, "changes": {"from": "HfO2, as a (111) film at 0% biaxial strain", "the barrier to uniform reversal by the tetragonal structure, in meV per formula unit": {"r²SCAN+rVV10": -33.3, "r²SCAN": -32.4, "PBEsol": -32.2, "LDA": -31.7, "HSE06": -25.6, "methods_agree_on_the_sign": "yes"}, "the barrier to uniform reversal with the layers changing roles, in meV per formula unit": {"HSE06": -41.1, "methods_agree_on_the_sign": "yes"}, "the barrier to uniform reversal across the cation planes, in meV per formula unit": {"r²SCAN+rVV10": 22.6, "r²SCAN": 23.8, "PBEsol": 20.6, "LDA": 22.2, "HSE06": 23.9, "methods_agree_on_the_sign": "yes"}, "the barrier on the lowest free path found, in meV per formula unit": {"r²SCAN+rVV10": -34.2, "PBEsol": -34.7, "LDA": -34.6, "methods_agree_on_the_sign": "yes"}, "the polarisation that reverses by the tetragonal structure, in μC/cm²": {"r²SCAN+rVV10": -9.6, "r²SCAN": -10.8, "PBEsol": -9.4, "LDA": -8.5, "methods_agree_on_the_sign": "yes"}, "the polarisation that reverses across the cation planes, in μC/cm²": {"r²SCAN+rVV10": 6.6, "r²SCAN": 7.7, "PBEsol": 6.5, "LDA": 5.4, "methods_agree_on_the_sign": "yes"}}, "r²SCAN+rVV10_structure_at_the_top_with_the_layers_changing_roles": {"cell_A": [[10.922, -0.244, -0.106], [0.146, 10.094, -0.106], [0.146, -0.244, 10.283]], "fractional_positions": {"Hf": "0.0248 0.0020 0.0106; 0.0248 0.0020 0.5106; 0.9783 0.2450 0.2599; 0.9783 0.2450 0.7599; 0.0248 0.5020 0.0106; 0.0248 0.5020 0.5106; 0.9783 0.7450 0.2599; 0.9783 0.7450 0.7599; 0.2258 0.0027 0.2589; 0.2258 0.0027 0.7589; 0.2715 0.2474 0.0100; 0.2715 0.2474 0.5100; 0.2258 0.5027 0.2589; 0.2258 0.5027 0.7589; 0.2715 0.7474 0.0100; 0.2715 0.7474 0.5100; 0.5248 0.0020 0.0106; 0.5248 0.0020 0.5106; 0.4783 0.2450 0.2599; 0.4783 0.2450 0.7599; 0.5248 0.5020 0.0106; 0.5248 0.5020 0.5106; 0.4783 0.7450 0.2599; 0.4783 0.7450 0.7599; 0.7258 0.0027 0.2589; 0.7258 0.0027 0.7589; 0.7715 0.2474 0.0100; 0.7715 0.2474 0.5100; 0.7258 0.5027 0.2589; 0.7258 0.5027 0.7589; 0.7715 0.7474 0.0100; 0.7715 0.7474 0.5100", "O": "0.1598 0.1249 0.1159; 0.0893 0.1235 0.3654; 0.1598 0.1249 0.6159; 0.0893 0.1235 0.8654; 0.0740 0.3922 0.1721; 0.1781 0.3936 0.4225; 0.0740 0.3922 0.6721; 0.1781 0.3936 0.9225; 0.1598 0.6249 0.1159; 0.0893 0.6235 0.3654; 0.1598 0.6249 0.6159; 0.0893 0.6235 0.8654; 0.0740 0.8922 0.1721; 0.1781 0.8936 0.4225; 0.0740 0.8922 0.6721; 0.1781 0.8936 0.9225; 0.4083 0.1222 0.1147; 0.3401 0.1243 0.3645; 0.4083 0.1222 0.6147; 0.3401 0.1243 0.8645; 0.3255 0.3542 0.1749; 0.4265 0.3539 0.4246; 0.3255 0.3542 0.6749; 0.4265 0.3539 0.9246; 0.4083 0.6222 0.1147; 0.3401 0.6243 0.3645; 0.4083 0.6222 0.6147; 0.3401 0.6243 0.8645; 0.3255 0.8542 0.1749; 0.4265 0.8539 0.4246; 0.3255 0.8542 0.6749; 0.4265 0.8539 0.9246; 0.6598 0.1249 0.1159; 0.5893 0.1235 0.3654; 0.6598 0.1249 0.6159; 0.5893 0.1235 0.8654; 0.5740 0.3922 0.1721; 0.6781 0.3936 0.4225; 0.5740 0.3922 0.6721; 0.6781 0.3936 0.9225; 0.6598 0.6249 0.1159; 0.5893 0.6235 0.3654; 0.6598 0.6249 0.6159; 0.5893 0.6235 0.8654; 0.5740 0.8922 0.1721; 0.6781 0.8936 0.4225; 0.5740 0.8922 0.6721; 0.6781 0.8936 0.9225; 0.9083 0.1222 0.1147; 0.8401 0.1243 0.3645; 0.9083 0.1222 0.6147; 0.8401 0.1243 0.8645; 0.8255 0.3542 0.1749; 0.9265 0.3539 0.4246; 0.8255 0.3542 0.6749; 0.9265 0.3539 0.9246; 0.9083 0.6222 0.1147; 0.8401 0.6243 0.3645; 0.9083 0.6222 0.6147; 0.8401 0.6243 0.8645; 0.8255 0.8542 0.1749; 0.9265 0.8539 0.4246; 0.8255 0.8542 0.6749; 0.9265 0.8539 0.9246"}}, "run_times": ["tighter r²SCAN+rVV10 relaxations of the phases in our DFT code, 6 runs (96 atoms): 50 to 613 s each on 8 vCPUs (AMD EPYC, Intel Xeon).", "one route's r²SCAN+rVV10 relaxations and elastic bands in our DFT code, with starts and steps from PET-MAD, 3 runs (96 atoms): 835 to 1,653 s each on 4 vCPUs (AMD EPYC).", "a search for paths with PET-MAD, and its r²SCAN+rVV10 saddles in our DFT code (96 atoms): 1,116 s on 8 vCPUs (AMD EPYC).", "a search for paths with PET-MAD, and its r²SCAN+rVV10 saddles in our DFT code (96 atoms): 1,726 s on 16 vCPUs (AMD EPYC).", "r²SCAN+rVV10 single points in our DFT code, with a search for lower electronic states and Bader charges (96 atoms): 1,595 s on 8 vCPUs (AMD EPYC).", "the phases, bands and saddle relaxed again in r²SCAN, in our DFT code, with steps from PET-MAD (96 atoms): 2,843 s on 4 vCPUs (AMD EPYC).", "tighter r²SCAN relaxations of the phases in our DFT code (96 atoms): 200 s on 8 vCPUs (AMD EPYC).", "r²SCAN single points in our DFT code, with a search for lower electronic states (96 atoms): 616 s on 8 vCPUs (AMD EPYC).", "the phases, bands and saddle relaxed again in PBEsol, in our DFT code, with steps from PET-MAD (96 atoms): 1,449 s on 4 vCPUs (AMD EPYC).", "tighter PBEsol relaxations of the phases in our DFT code (96 atoms): 371 s on 8 vCPUs (Intel Xeon).", "PBEsol single points in our DFT code, with a search for lower electronic states (96 atoms): 237 s on 8 vCPUs (AMD EPYC).", "the phases, bands and saddle relaxed again in LDA, in our DFT code, with steps from PET-MAD (96 atoms): 2,052 s on 4 vCPUs (AMD EPYC).", "tighter LDA relaxations of the phases in our DFT code (96 atoms): 710 s on 8 vCPUs (Intel Xeon).", "LDA single points in our DFT code, with a search for lower electronic states (96 atoms): 154 s on 8 vCPUs (AMD EPYC).", "HSE06 single points in our DFT code, with a search for lower electronic states (96 atoms): 87 s on one H200.", "r²SCAN+rVV10 single points in our DFT code, with a search for lower electronic states and Berry phases (96 atoms): 1,806 s on 8 vCPUs (AMD EPYC).", "r²SCAN single points in our DFT code, with a search for lower electronic states and Berry phases (96 atoms): 1,546 s on 8 vCPUs (AMD EPYC).", "PBEsol single points in our DFT code, with a search for lower electronic states and Berry phases (96 atoms): 653 s on 8 vCPUs (AMD EPYC).", "LDA single points in our DFT code, with a search for lower electronic states and Berry phases (96 atoms): 430 s on 8 vCPUs (AMD EPYC).", "HSE06 single points in our DFT code, with a search for lower electronic states (96 atoms): 95 s on one H100."]}